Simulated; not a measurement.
{"formula": "Ca4CuP3", "space_group": "P6_3/mmc", "property": "electronic permittivity and Born charges", "method": {"name": "HSE06 perturbation theory, with the ions held, on the structure from r²SCAN", "program": "dft", "known_error": "In our tests of HSE06 on 19 crystals without moments, the electronic permittivity was typically 2% from the measured one, and at worst 35% too low."}, "notes": ["The indices and the reflectance, at normal incidence, hold well below the gap and above the vibrations, and the polarisability is by Clausius and Mossotti's relation. A single permittivity is a mean over directions, and the single index and the reflectance follow from the mean electronic permittivity. The principal indices are listed lowest first, and the birefringence is their spread.", "Tensors have x along a and y in the plane of a and b, and a Born tensor is that of the atom at its site's listed position, with a row for each direction of the field. An element's sites are numbered in the structure's order.", "The structure's stability wasn't tested in HSE06."], "caution": "Some of these results are doubtful; see the notes after them.", "values": {"electronic_permittivity": 7.63, "refractive_index": 2.76, "principal_refractive_indices": [2.707, 2.789, 2.789], "birefringence": 0.082, "reflectance_below_the_gap": 0.219, "electronic_polarisability_Å3_per_formula_unit": 30.7, "electronic_permittivity_tensor": [[7.78, 0, 0], [0, 7.78, 0], [0, 0, 7.33]], "born_charges_e": [{"site": "Ca1", "mean": 2.31, "tensor": [[2.34, 0, 0], [0, 2.34, 0], [0, 0, 2.26]]}, {"site": "Ca2", "mean": 1.88, "tensor": [[1.84, 0, 0], [0, 1.84, 0], [0, 0, 1.96]]}, {"site": "Cu", "mean": 0.65, "tensor": [[0.84, 0, 0], [0, 0.84, 0], [0, 0, 0.27]]}, {"site": "P1", "mean": -3.05, "tensor": [[-3.32, 0, 0], [0, -3.32, 0], [0, 0, -2.5]]}, {"site": "P2", "mean": -2.99, "tensor": [[-2.94, 0, 0], [0, -2.94, 0], [0, 0, -3.1]]}]}, "structure": {"cell": {"a": 4.349, "c": 22.825}, "sites": [["Ca", "4e", 0, 0, 0.1684], ["Ca", "4f", "1/3", "2/3", 0.5496], ["Cu", "2c", "1/3", "2/3", 0.25], ["P", "2d", "1/3", "2/3", 0.75], ["P", "4f", "1/3", "2/3", 0.0924]], "relaxed_in": "r²SCAN", "starting_structure": "a calculated one from the Open Quantum Materials Database"}, "ground_state": {"method": "r²SCAN", "program": "dft", "energy_above_hull_meV_per_atom": 105, "magnetic_order": "none"}, "notes_on_the_results": {"notes": ["The DFT code puts the error of ε∞ from its k-points at 0.24, or 3.1% of its mean, which is within the 5% that we allow.", "Where the gap without exact exchange is narrow or closed, as it is here, HSE06's electronic permittivity can be far off.", "The remaining notes are on the crystal's structure and ground state.", "At its size, the gap in r²SCAN is typically 20 to 40% too narrow, by our tests, and can be under half the real one."]}, "run_times": {"this_property": ["HSE06 single point (16 atoms, 25 k-points): 26 s on 16 vCPUs (Intel Xeon).", "HSE06 DFPT permittivity and Born charges with their ground state (16 atoms, 25 k-points, 288-point k-mesh for the field's response in a reduced basis, 9-point k-mesh for the exact exchange in that response): 32 min on 32 vCPUs (Intel Xeon).", "Together these used 17 vCPU-hours."]}}